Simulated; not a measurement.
{"formula": "SnGe3O8", "space_group": "Immm", "property": "surface energy and band edges", "of": {"face": "(0 1 1)", "terminations": ["2 O, with 2 Ge at 0.84 Å beneath it as cut", "2 O, with SnGe at 0.90 Å beneath it as cut"]}, "method": {"name": "r²SCAN on a slab, with HSE06 for the band edges that are marked so", "program": "dft", "known_error": "In our tests on ten faces, ionisation energies were on average 0.4 eV off in HSE06 and 0.8 in r²SCAN, and up to 1.1 and 1.7 too low (MgO), and seven faces' affinities 0.3 and 0.4 eV off on average, and up to 0.9 and 1.2; the surface energy is untested."}, "notes": ["The cut breaks 11.3 Ge–O (1.90 to 2.00 Å) and 3.8 Sn–O (2.02 Å) bonds per nm², for the two new faces together.", "The slab's two sides differ, so its energy and stress are their means, and any pair of numbers is in the order of the terminations.", "The slab is bare and stoichiometric. A learned potential (PET-OMat) chose its cut and starting positions, from which r²SCAN relaxed it, with its middle held. A reconstruction may have been missed.", "The values leave out spin–orbit coupling.", "The remaining notes are on the crystal's structure and ground state.", "The gap of an oxide of Zn, Cd, In or tetravalent Sn in r²SCAN is often half the real one."], "values": {"mean_surface_energy_J_per_m2": 1.19, "ionisation_energy_eV": [8.48, 8.34], "electron_affinity_eV": [6.38, 6.24], "ionisation_energy_hse06_eV": [9.4, 9.27], "electron_affinity_hse06_eV": [6.12, 5.99], "mean_tensile_surface_stress_averaged_over_directions_N_per_m": 2.4, "outer_atoms_move_out_from_slab_middle_A": [{"O": 0.1}, {"O": 0.11}]}, "structure": {"cell": {"a": 5.914, "b": 6.322, "c": 6.424}, "sites": [["Sn", "2a", 0, 0, 0], ["Ge", "2b", 0, 0.5, 0.5], ["Ge", "4f", 0.2527, 0.5, 0], ["O", "4i", 0, 0, 0.3144], ["O", "4j", 0.5, 0, 0.3107], ["O", "8n", 0.2667, 0.1998, 0]], "relaxed_in": "r²SCAN", "starting_structure": "an ordered model of a disordered alloy, made by putting other elements into a structure from the Materials Project or the Crystallography Open Database and relaxing it with the learned potential PET-OMat", "slab": {"atoms": 60, "thickness_A": 22.5, "surface_cell": {"a": 5.39, "b": 5.39, "gamma": 113.5}}}, "ground_state": {"method": "r²SCAN", "program": "dft", "energy_above_hull_meV_per_atom": 42, "magnetic_order": "none"}, "run_times": {"this_property": ["The learned potential PET-OMat, first guess at the structure, which DFT may not use (12 atoms): 9 s on 4 vCPUs (Intel Xeon).", "The learned potential PET-OMat, screening and relaxations of candidate slabs, 3 runs (at most 128 atoms): from 67 s (1 face) to 7.9 min (13 faces) on 16 vCPUs (AMD EPYC), summing to 11 min.", "r²SCAN relaxation in a fixed cell (48 atoms, 9 k-points, cell with vacuum, 6 steps): 34 s on 4 vCPUs (Intel Xeon Platinum 8488C).", "r²SCAN relaxation in a fixed cell, 5 runs (9 k-points, cell with vacuum): from 15 s (36 atoms, 5 steps) to 29 s (72 atoms, 6 steps) on 16 vCPUs (AMD EPYC), summing to 1.7 min.", "r²SCAN single point, 8 runs: from 6 s (12 atoms, 96 k-points) to 40 s (48 atoms, 16 k-points, cell with vacuum) on 4 vCPUs, summing to 2.9 min.", "r²SCAN single point, 5 runs (16 k-points, cell with vacuum): from 17 s (48 atoms) to 29 s (72 atoms) on 16 vCPUs (AMD EPYC), summing to 2.0 min.", "r²SCAN single point with band energies, 3 runs (16 k-points, cell with vacuum): from 45 s (60 atoms, bands at 24 k-points) to 55 s (72 atoms, bands at 22 k-points) on 16 vCPUs (AMD EPYC), summing to 2.5 min.", "r²SCAN single point with band energies, 2 runs (12 atoms, bands at 1 k-point): 7 s (108 k-points) and 7 s (4×4×4 k-mesh) on 4 vCPUs (AMD EPYC).", "HSE06 single point (12 atoms, 108 k-points): 10 s on 16 vCPUs (AMD EPYC).", "HSE06 single point, 3 runs (cell with vacuum): from 3.0 min (36 atoms, 9 k-points) to 3.4 min (48 atoms, 6 k-points) on 16 vCPUs (AMD EPYC), summing to 9.7 min.", "Together these used 7.5 vCPU-hours.", "These runs were for 3 cuts of its faces together."]}}